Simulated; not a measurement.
{"film": "amorphous GeSe₂", "gas": "Cl₂", "method": "Plane-wave PAW DFT in VASP 6.6.1, at Γ, in fixed periodic cells with one neutral molecule or atom of the gas. The learned potential PET-MAD-S 1.6, with D3, proposed the sites and paths, and chose the optimiser's steps. Any structure here was then relaxed on r²SCAN+rVV10's own forces, with a cutoff of 400 eV and VASP's standard PAW datasets for most non-metals. Those settings also gave the vibrations, and leave multiple bonds such as N₂'s about 1% too long. Energies are single points at those structures, with more accurate datasets and a cutoff of 600 eV, in r²SCAN+rVV10, rev-vdW-DF2, PBE0-D3(BJ) and r²SCAN. The last lacks long-range dispersion, and any of them may prefer another site or path than the first's. Spin is assumed to be absent. Energies have no zero-point or thermal term, unless they say so.", "cells": "The film is modelled by 6 periodic cells, with no surface, which were chosen from 10 for a low energy and a wide gap. First a learned NEP potential quenched them from the melt at a median of about 0.5 K/ps under 0.3 GPa, and the learned PET-MAD-S 1.6 annealed those. r²SCAN, in an earlier build of our DFT code, then aged each by keeping whichever of over 100 local disturbances lowered it, and r²SCAN+rVV10 relaxed it to zero stress. This case tried 5 of them, with their atoms relaxed again in VASP.", "check_against_measurements": "This case has no verdict of its own. r²SCAN+rVV10's medians, with zero-point energy, were compared with measurements by marks that were set beforehand. For He, Ne, H₂, O₂, Ar and N₂ in plain, melt-quenched amorphous SiO₂ they're 0.07 eV from silica glass's heats of solution on average, and five bind too strongly. That passes the mark of 0.1 eV, but is 64% of their mean size, so it shows little more than that they're small. SiO₂ of ordinary density that was built by bond switching does the same.", "known_errors": "These are in r²SCAN+rVV10, with percentages of the values' mean size. A case's cells scatter by 0.12 eV (33%) on average, as a standard deviation, so a median of five is itself rough. In cells of 22 films, nearly all of light elements, eight k-points, relaxing at the final settings, or single points in a second code (our DFT code) each moved the value by at most 0.006 eV (under 2%) on average, as did eight copies of the cell with one molecule, in the learned potential. A harder search from another seed found a site more than 0.05 eV lower in 1 of 30 cells, by 0.38 eV (57% of that one).", "film_alone": {"atoms_in_a_cell": {"Ge": 34, "Se": 68}, "density_g_per_cm3": 4.17, "median_gap_at_Γ_eV": {"r²SCAN+rVV10": 1.17, "rev-vdW-DF2": 0.94, "PBE0-D3(BJ)": 2.36, "r²SCAN": 1.17}}, "definitions": "A cell's energy of solution is that of moving one molecule or atom from the vacuum to the lowest site found in that cell, and is negative where it binds. The gas has to stay whole, with no new covalent bond, though it may bind to a metal's ion, and H₂O, NH₃, HF and H₂ to any cation. The potential relaxed it from dozens of starts in each cell, and r²SCAN+rVV10 from the lowest few of those. A real film also has rare sites that cells so small lack, which could hold the first of a gas more tightly. The gas's vibrations are harmonic, with the film held. One whose force constant is negative or under 0.05 eV/Å² is listed as soft, and is raised to that wherever it's used. The film's strain energy is that of its atoms as they stand, with the gas taken away, minus the relaxed film's. Two of the film's atoms count as bonded up to 0.33 Å beyond their covalent radii's sum, but not a metal to a metal, Si or Ge, nor two cations that only share an edge. A bond is listed as broken or made only if their distance also changes by more than 0.5 Å.", "cells_with_a_value": 5, "doubts": ["Some of these results are doubtful; see the notes after them."], "free_gas_in_r²SCAN+rVV10": {"bonds_Å": [1.98], "wavenumbers_per_cm": [560]}, "median_energy_of_solution_eV": {"r²SCAN+rVV10": -0.6, "rev-vdW-DF2": -0.66, "PBE0-D3(BJ)": -0.5, "r²SCAN": -0.2}, "methods_with_dispersion_agree": {"on_the_sign": true, "spread_eV": 0.16, "as_a_percent_of_r²SCAN+rVV10's": 27}, "r²SCAN+rVV10's_median_with_the_gas's_zero-point_energy_eV": -0.59, "by_cell": {"cell 1": {"energy_above_the_free_gas_eV": {"r²SCAN+rVV10": -0.32, "rev-vdW-DF2": -0.41, "PBE0-D3(BJ)": -0.3, "r²SCAN": 0.13}, "r²SCAN+rVV10": {"zero-point_energy_above_the_free_gas's_eV": 0.02, "gas's_wavenumbers_per_cm": [70, 80, 90, 140, 160, 340], "gas's_bonds_Å": [2.068], "nearest_contacts_Å": "Cl···Se 2.90, Cl···Se 3.23, Cl···Ge 3.29, Cl···Se 3.31, Cl···Se 3.48, Cl···Se 3.51", "gas's_Bader_charge": -0.21, "from_its_centre_to_the_untouched_film's_nearest_atom_Å": 2.97, "film's_largest_move_Å": "Se 0.42", "film's_strain_energy_eV": 0.21, "film's_bonds_changed": "none", "gas's_atoms_from_its_centre_Å": "Cl 0.43 0.36 -0.87; Cl -0.43 -0.36 0.87", "film's_atoms_within_4_Å_of_that_centre": "Se 2.31 2.09 1.12; Se 0.27 -3.09 -1.34; Se -1.44 3.32 -1.04; Se 2.17 0.81 3.08; Se -3.85 0.15 -0.23; Se 1.32 1.62 -3.32; Se 3.65 -1.43 -0.51"}}, "cell 2": {"energy_above_the_free_gas_eV": {"r²SCAN+rVV10": -0.6, "rev-vdW-DF2": -0.66, "PBE0-D3(BJ)": -0.57, "r²SCAN": -0.2}, "r²SCAN+rVV10": {"zero-point_energy_above_the_free_gas's_eV": 0.02, "gas's_wavenumbers_per_cm": [50, 70, 90, 120, 140, 370], "gas's_bonds_Å": [2.067], "nearest_contacts_Å": "Cl···Se 2.85, Cl···Se 3.50, Cl···Se 3.57, Cl···Ge 3.67, Cl···Se 3.67, Cl···Se 3.73", "gas's_Bader_charge": -0.22, "from_its_centre_to_the_untouched_film's_nearest_atom_Å": 3.47, "film's_largest_move_Å": "Se 0.20", "film's_strain_energy_eV": 0.06, "film's_bonds_changed": "none", "gas's_atoms_from_its_centre_Å": "Cl 0.80 -0.19 -0.63; Cl -0.80 0.19 0.63", "film's_atoms_within_4_Å_of_that_centre": "Se -1.92 1.03 -2.90; Se -1.47 -2.62 -2.17; Se 2.25 3.07 0.45; Se -3.02 0.40 2.41; Se 0.66 1.60 3.48"}}, "cell 3": {"energy_above_the_free_gas_eV": {"r²SCAN+rVV10": -0.7, "rev-vdW-DF2": -0.84, "PBE0-D3(BJ)": -0.5, "r²SCAN": -0.3}, "r²SCAN+rVV10": {"zero-point_energy_above_the_free_gas's_eV": 0.02, "gas's_wavenumbers_per_cm": [50, 70, 80, 150, 180, 280], "gas's_bonds_Å": [2.159], "nearest_contacts_Å": "Cl···Se 2.69, Cl···Se 3.36, Cl···Se 3.42, Cl···Ge 3.49, Cl···Se 3.52, Cl···Se 3.59", "gas's_Bader_charge": -0.34, "from_its_centre_to_the_untouched_film's_nearest_atom_Å": 3.25, "film's_largest_move_Å": "Se 0.40", "film's_strain_energy_eV": 0.12, "film's_bonds_changed": "none", "gas's_atoms_from_its_centre_Å": "Cl 0.40 0.61 -0.80; Cl -0.40 -0.61 0.80", "film's_atoms_within_4_Å_of_that_centre": "Se -0.39 2.13 2.75; Se -1.36 -2.21 2.73; Se -3.64 0.72 -0.91; Se -2.92 -2.31 -0.96; Se 3.01 0.39 2.48; Se 0.42 -3.88 -0.43"}}, "cell 4": {"energy_above_the_free_gas_eV": {"r²SCAN+rVV10": -0.5, "rev-vdW-DF2": -0.64, "PBE0-D3(BJ)": -0.37, "r²SCAN": -0.06}, "r²SCAN+rVV10": {"zero-point_energy_above_the_free_gas's_eV": 0.02, "gas's_wavenumbers_per_cm": [80, 100, 110, 160, 170, 290], "gas's_bonds_Å": [2.143], "nearest_contacts_Å": "Cl···Se 2.66, Cl···Se 2.98, Cl···Ge 3.20, Cl···Se 3.36, Cl···Se 3.40, Cl···Se 3.45", "gas's_Bader_charge": -0.36, "from_its_centre_to_the_untouched_film's_nearest_atom_Å": 3.35, "film's_largest_move_Å": "Se 0.28", "film's_strain_energy_eV": 0.13, "film's_bonds_changed": "none", "gas's_atoms_from_its_centre_Å": "Cl 0.51 -0.50 0.80; Cl -0.51 0.50 -0.80", "film's_atoms_within_4_Å_of_that_centre": "Se -2.53 -2.18 -0.97; Se 2.39 2.46 -0.75; Se 1.77 -1.65 2.84; Se 1.72 -0.28 -3.30; Ge -1.71 1.38 3.03; Ge 1.36 2.06 -2.87; Se -0.97 3.79 0.14; Se 0.53 2.48 3.01; Se -0.98 2.59 -2.87"}}, "cell 5": {"energy_above_the_free_gas_eV": {"r²SCAN+rVV10": -0.67, "rev-vdW-DF2": -0.78, "PBE0-D3(BJ)": -0.56, "r²SCAN": -0.25}, "r²SCAN+rVV10": {"zero-point_energy_above_the_free_gas's_eV": 0.02, "gas's_wavenumbers_per_cm": [60, 80, 90, 150, 160, 310], "gas's_bonds_Å": [2.113], "nearest_contacts_Å": "Cl···Se 2.93, Cl···Se 2.97, Cl···Se 3.24, Cl···Se 3.42, Cl···Se 3.46, Cl···Ge 3.74", "gas's_Bader_charge": -0.29, "from_its_centre_to_the_untouched_film's_nearest_atom_Å": 3.14, "film's_largest_move_Å": "Se 0.39", "film's_strain_energy_eV": 0.1, "film's_bonds_changed": "none", "gas's_atoms_from_its_centre_Å": "Cl 1.02 -0.23 -0.16; Cl -1.02 0.23 0.16", "film's_atoms_within_4_Å_of_that_centre": "Se -0.03 -1.83 2.76; Se -0.03 -1.59 -3.12; Se -0.96 3.45 -0.17; Se 3.55 -1.15 -1.31"}}}, "notes_on_the_results": {"doubts": ["The gas broke up or bonded to the film in 484 of the learned potential's 686 relaxations to a site, and in r²SCAN+rVV10's runs at 2 of 18 sites. Those runs are left out. Many starts force it into tight places, so that share isn't a likelihood. Such a reaction could hold it more tightly, or carry it through in another form.", "At cell 3's lowest site, the gas has taken 0.3 of an electron, so it's partly an ion, which semilocal functionals tend to favour.", "At cell 4's lowest site, the gas has taken 0.4 of an electron, so it's partly an ion, which semilocal functionals tend to favour."]}, "run_times": ["r²SCAN+rVV10 relaxation and vibrations of the free gas, in VASP (2 atoms): 328 s on 16 vCPUs (AMD EPYC).", "single points in r²SCAN+rVV10, then rev-vdW-DF2, then r²SCAN, then PBE0-D3(BJ), in VASP, 11 runs (2 to 104 atoms): 321 to 8,447 s each on 16 vCPUs (AMD EPYC, Intel Xeon).", "r²SCAN+rVV10 relaxation of the film alone, in VASP, 8 runs (102 atoms): 829 to 2,407 s each on 16 vCPUs (AMD EPYC, Intel Xeon).", "the search for sites and paths with the learned potential PET-MAD-S 1.6, 5 runs (104 atoms): 342 to 1,099 s each on 16 vCPUs (AMD EPYC).", "r²SCAN+rVV10 relaxation of the gas at a site, in VASP, 18 runs (104 atoms): 612 to 2,769 s each on 16 vCPUs (AMD EPYC, Intel Xeon).", "single points in r²SCAN+rVV10, in VASP, 5 runs (102 atoms): 757 to 1,034 s each on 16 vCPUs (AMD EPYC, Intel Xeon).", "r²SCAN+rVV10 vibrations of the gas in the held film, in VASP, 5 runs (104 atoms): 2,653 to 5,873 s each on 16 vCPUs (AMD EPYC, Intel Xeon)."]}